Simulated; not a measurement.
{"material": "Pd(111) on AlN(11−20) (wurtzite structure)", "family": "metal films on covalent crystals", "design": {"metal": "Pd(111)", "substrate": "AlN(11-20)"}, "interface": "Pd(111) on AlN(11−20) (wurtzite structure)", "metal_structure": "fcc", "model": "A clean film on a clean face, at 0 K. It is strained to a common cell with at least six of its atoms to a layer, and never to a smaller one or a multiple of that, even where the two lattices match, so it usually meets the face at many different sites. The work of adhesion is the work to part them, or twice the metal's surface energy if that is less. The contact angle follows from it by the Young–Dupré equation.", "method": "r²SCAN+rVV10 with PAW at 450 eV, in the DFT code. The learned potential PET-MAD searched for the face's reconstruction and the film's placing, and DFT relaxed the lowest that it found, with the ceramic's lower half held and the film's outer layers rigid. There is no dipole correction. Each material's crystal and surface energy, and an insulator's band edges, were calculated once beforehand, and aren't among this design's timed runs.", "check_against_measurements": {"summary": "This method failed its check. The work of adhesion was compared with published wetting, mostly read at second hand. Nearly all is of liquid drops, whose works were divided by 0.78, the median ratio of the liquids' measured tensions to the calculated surface energies. On 27 pairs, changes were 0.65 J/m² off, where 0.45 was allowed and predicting none gives 0.61, and the values were 0.7 J/m² too high on average, perhaps because the measured faces were oxidised. Changes of metal on one crystal were 0.44 off, against 0.70, and changes of crystal 0.92, against 0.36. The angle was not scored, and the height and the barrier are unchecked. Only six of the listed crystals were compared, and no film of Sb, Bi or a compound.", "properties": {}}, "known_limit": "The work to part is the strained film's, while the metal's surface energy is the unstrained one. The contact angle, the cap on the work of adhesion and any interface energy therefore mix the two, and may be biased where the strain changes the film's area by over 5%, as it does in this cell. The size of that bias wasn't calculated.", "work_of_adhesion_J_per_m2": 2.26, "work_to_part_J_per_m2": 2.26, "work_to_part_before_sides_relax_J_per_m2": 2.95, "work_to_part_by_PET_MAD_J_per_m2": 1.91, "given_back_as_sides_relax_J_per_m2": {"film": 0.26, "ceramic": 0.43}, "contact_angle_degrees": 79, "metal_surface_energy_J_per_m2": 1.89, "ceramic_surface_energy_mean_of_both_faces_J_per_m2": 2.71, "first_layer_above_highest_ceramic_atom_angstrom": 2.0, "first_layer_to_nearest_ceramic_atom": {"Pd–Al": {"least_angstrom": 2.39, "mean_angstrom": 2.61, "film_atoms": 13, "film_atoms_near_the_least": 12, "near_means_within_angstrom": 0.35}, "Pd–N": {"least_angstrom": 2.08, "mean_angstrom": 2.58, "film_atoms": 13, "film_atoms_near_the_least": 6, "near_means_within_angstrom": 0.35}}, "in_the_top_angstrom_of_a_cell_of_the_bare_face": "2 N and 2 Al", "area_angstrom2": 80.2, "film_principal_strains": [0.0067, -0.0658], "angle_as_laid_between_film_shortest_in_plane_bond_and_face_shortest_repeat_degrees": 8.8, "k_mesh": [4, 3, 1], "electron_barrier_with_HSE06_edges_eV": 3.44, "ceramic_HSE06_gap_on_its_mesh_eV": 5.63, "barrier_range_over_the_middle_atoms_eV": 0.12, "barrier_definition": "The bulk's HSE06 conduction edge, lined up on the electrostatic potential at the slab's middle atoms, less the slab's r²SCAN+rVV10 Fermi level. The range is the span of those atoms' line-ups. That span is between single sites of a thin, relaxed slab, and isn't the mean's error. In 173 test designs the innermost atoms alone moved the mean by at most about 0.25 eV.", "bulk_HSE06_and_r2SCAN_edges_seconds_on_16_CPUs": 20, "structure_relaxed_by_PET_MAD": {"cell_angstrom": [[-5.374, 4.973, 0.0], [-5.374, -9.945, 0.0], [0.0, 0.0, 27.776]], "elements": ["Al", "Al", "Al", "Al", "Al", "Al", "N", "N", "N", "N", "N", "N", "Al", "Al", "Al", "N", "N", "N", "Al", "Al", "Al", "N", "N", "N", "Al", "Al", "Al", "N", "N", "N", "Al", "Al", "Al", "N", "N", "N", "Al", "Al", "Al", "Al", "Al", "Al", "N", "N", "N", "N", "N", "N", "Al", "Al", "Al", "Al", "Al", "Al", "N", "N", "N", "N", "N", "N", "Al", "Al", "Al", "N", "N", "N", "Al", "Al", "Al", "N", "N", "N", "Pd", "Pd", "Pd", "Pd", "Pd", "Pd", "Pd", "Pd", "Pd", "Pd", "Pd", "Pd", "Pd", "Pd", "Pd", "Pd", "Pd", "Pd", "Pd", "Pd", "Pd", "Pd", "Pd", "Pd", "Pd", "Pd", "Pd", "Pd", "Pd", "Pd", "Pd", "Pd", "Pd", "Pd", "Pd", "Pd", "Pd", "Pd", "Pd", "Pd", "Pd", "Pd", "Pd", "Pd", "Pd", "Pd", "Pd", "Pd", "Pd", "Pd", "Pd", "Pd"], "positions_angstrom": [[-6.111, -5.057, 5.665], [-0.736, -0.084, 5.665], [-6.111, -0.084, 5.665], [-4.64, -7.544, 5.665], [-4.64, 2.401, 5.665], [-4.64, -2.572, 5.665], [-6.269, -1.848, 5.5], [-6.269, -6.821, 5.5], [-6.269, 3.124, 5.5], [-9.856, -4.335, 5.5], [-4.481, 0.638, 5.5], [-4.481, -4.335, 5.5], [-8.949, -4.956, 6.987], [-3.575, 0.017, 6.987], [-3.575, -4.956, 6.987], [-8.956, -1.881, 7.018], [-3.582, 3.092, 7.018], [-3.582, -1.881, 7.018], [-7.175, -2.469, 6.987], [-7.175, -7.442, 6.987], [-1.8, -2.469, 6.987], [-7.168, -4.367, 7.019], [-1.794, 0.606, 7.019], [-7.168, 0.606, 7.019], [-6.27, -4.969, 8.59], [-0.896, 0.004, 8.59], [-6.27, 0.004, 8.59], [-6.27, -1.894, 8.59], [-6.27, -6.867, 8.59], [-6.27, 3.078, 8.59], [-4.479, -7.456, 8.59], [-4.479, 2.49, 8.59], [-4.479, -2.483, 8.59], [-9.853, -4.38, 8.59], [-4.479, 0.592, 8.59], [-4.479, -4.38, 8.59], [-8.953, -4.965, 10.147], [-3.572, 0.002, 10.117], [-3.584, -4.974, 10.133], [-7.17, -2.487, 10.136], [-7.163, -7.458, 10.141], [-1.795, -2.482, 10.134], [-8.964, -1.904, 10.157], [-3.58, 3.086, 10.144], [-3.582, -1.89, 10.139], [-7.163, -4.383, 10.142], [-1.778, 0.592, 10.151], [-7.175, 0.593, 10.129], [-6.245, -4.987, 11.685], [-0.867, -0.003, 11.716], [-6.27, -0.009, 11.672], [-4.471, -7.47, 11.746], [-4.498, 2.488, 11.693], [-4.499, -2.464, 11.7], [-6.269, -1.892, 11.692], [-6.247, -6.869, 11.698], [-6.267, 3.095, 11.694], [-9.83, -4.39, 11.744], [-4.515, 0.617, 11.624], [-4.489, -4.346, 11.673], [-8.946, -5.053, 13.262], [-3.577, 0.081, 13.107], [-3.583, -4.939, 13.183], [-8.878, -1.819, 13.188], [-3.574, 3.021, 13.237], [-3.584, -1.781, 13.17], [-7.171, -2.513, 13.208], [-7.141, -7.47, 13.221], [-1.851, -2.459, 13.186], [-7.179, -4.398, 13.194], [-1.823, 0.633, 13.169], [-7.202, 0.654, 13.132], [-8.763, -1.403, 15.32], [-11.56, 2.458, 15.453], [-9.127, 1.253, 15.44], [-10.79, -2.89, 15.286], [-8.291, -4.003, 15.525], [-11.267, -0.145, 14.764], [-10.337, -5.588, 15.386], [-13.215, -1.729, 15.527], [-12.341, -7.178, 15.549], [-9.863, -8.248, 14.971], [-12.75, -4.51, 15.284], [-11.98, -9.788, 15.071], [-14.846, -6.086, 15.191], [-9.623, -0.2, 17.651], [-7.141, -1.317, 17.676], [-10.018, 2.508, 17.761], [-11.68, -1.715, 17.685], [-9.211, -2.855, 17.744], [-12.059, 0.945, 17.718], [-11.269, -4.399, 17.681], [-8.794, -5.53, 17.784], [-13.34, -5.915, 17.71], [-10.812, -7.112, 17.743], [-13.75, -3.283, 17.689], [-12.908, -8.629, 17.749], [-10.442, -9.761, 17.388], [-10.536, 1.018, 20.029], [-8.056, -0.129, 20.029], [-5.575, -1.277, 20.029], [-12.603, -0.511, 20.029], [-10.123, -1.659, 20.029], [-7.642, -2.807, 20.029], [-12.19, -3.189, 20.029], [-9.709, -4.337, 20.029], [-14.257, -4.719, 20.029], [-11.776, -5.867, 20.029], [-9.296, -7.014, 20.029], [-13.844, -7.397, 20.029], [-11.363, -8.544, 20.029], [-8.607, -1.532, 22.276], [-11.501, 2.294, 22.276], [-9.02, 1.146, 22.276], [-10.674, -3.062, 22.276], [-8.193, -4.209, 22.276], [-11.087, -0.384, 22.276], [-10.26, -5.739, 22.276], [-13.154, -1.914, 22.276], [-12.328, -7.269, 22.276], [-9.847, -8.417, 22.276], [-12.741, -4.592, 22.276], [-11.914, -9.947, 22.276], [-14.808, -6.122, 22.276]]}, "structure_relaxed_by_DFT": {"cell_angstrom": [[-5.374, 4.973, 0.0], [-5.374, -9.945, 0.0], [0.0, 0.0, 27.776]], "elements": ["Al", "Al", "Al", "Al", "Al", "Al", "N", "N", "N", "N", "N", "N", "Al", "Al", "Al", "N", "N", "N", "Al", "Al", "Al", "N", "N", "N", "Al", "Al", "Al", "N", "N", "N", "Al", "Al", "Al", "N", "N", "N", "Al", "Al", "Al", "Al", "Al", "Al", "N", "N", "N", "N", "N", "N", "Al", "Al", "Al", "Al", "Al", "Al", "N", "N", "N", "N", "N", "N", "Al", "Al", "Al", "N", "N", "N", "Al", "Al", "Al", "N", "N", "N", "Pd", "Pd", "Pd", "Pd", "Pd", "Pd", "Pd", "Pd", "Pd", "Pd", "Pd", "Pd", "Pd", "Pd", "Pd", "Pd", "Pd", "Pd", "Pd", "Pd", "Pd", "Pd", "Pd", "Pd", "Pd", "Pd", "Pd", "Pd", "Pd", "Pd", "Pd", "Pd", "Pd", "Pd", "Pd", "Pd", "Pd", "Pd", "Pd", "Pd", "Pd", "Pd", "Pd", "Pd", "Pd", "Pd", "Pd", "Pd", "Pd", "Pd", "Pd", "Pd"], "positions_angstrom": [[-6.111, -5.057, 5.665], [-0.736, -0.084, 5.665], [-6.111, -0.084, 5.665], [-4.64, -7.544, 5.665], [-4.64, 2.401, 5.665], [-4.64, -2.572, 5.665], [-6.269, -1.848, 5.5], [-6.269, -6.821, 5.5], [-6.269, 3.124, 5.5], [-9.856, -4.335, 5.5], [-4.481, 0.638, 5.5], [-4.481, -4.335, 5.5], [-8.949, -4.956, 6.987], [-3.575, 0.017, 6.987], [-3.575, -4.956, 6.987], [-8.956, -1.881, 7.018], [-3.582, 3.092, 7.018], [-3.582, -1.881, 7.018], [-7.175, -2.469, 6.987], [-7.175, -7.442, 6.987], [-1.8, -2.469, 6.987], [-7.168, -4.367, 7.019], [-1.794, 0.606, 7.019], [-7.168, 0.606, 7.019], [-6.27, -4.969, 8.59], [-0.896, 0.004, 8.59], [-6.27, 0.004, 8.59], [-6.27, -1.894, 8.59], [-6.27, -6.867, 8.59], [-6.27, 3.078, 8.59], [-4.479, -7.456, 8.59], [-4.479, 2.49, 8.59], [-4.479, -2.483, 8.59], [-9.853, -4.38, 8.59], [-4.479, 0.592, 8.59], [-4.479, -4.38, 8.59], [-8.957, -4.967, 10.147], [-3.575, -0.003, 10.112], [-3.588, -4.975, 10.133], [-7.174, -2.488, 10.136], [-7.165, -7.459, 10.141], [-1.8, -2.485, 10.131], [-8.966, -1.904, 10.152], [-3.582, 3.084, 10.135], [-3.586, -1.893, 10.135], [-7.168, -4.384, 10.134], [-1.784, 0.591, 10.144], [-7.179, 0.59, 10.123], [-6.258, -4.986, 11.679], [-0.874, 0.002, 11.713], [-6.28, -0.014, 11.673], [-4.476, -7.47, 11.74], [-4.51, 2.482, 11.671], [-4.504, -2.466, 11.701], [-6.276, -1.896, 11.692], [-6.253, -6.867, 11.69], [-6.273, 3.097, 11.68], [-9.84, -4.391, 11.732], [-4.525, 0.611, 11.606], [-4.501, -4.349, 11.662], [-8.972, -5.057, 13.271], [-3.573, 0.092, 13.091], [-3.608, -4.943, 13.187], [-8.882, -1.821, 13.173], [-3.578, 3.02, 13.186], [-3.572, -1.766, 13.148], [-7.179, -2.519, 13.216], [-7.144, -7.452, 13.236], [-1.849, -2.461, 13.18], [-7.215, -4.396, 13.166], [-1.824, 0.653, 13.156], [-7.234, 0.66, 13.109], [-8.735, -1.368, 15.334], [-11.555, 2.482, 15.445], [-9.112, 1.284, 15.452], [-10.775, -2.843, 15.279], [-8.274, -3.985, 15.525], [-11.241, -0.115, 14.695], [-10.331, -5.542, 15.393], [-13.181, -1.686, 15.56], [-12.332, -7.14, 15.54], [-9.841, -8.161, 14.862], [-12.762, -4.463, 15.293], [-11.953, -9.748, 15.031], [-14.849, -6.055, 15.162], [-9.618, -0.174, 17.639], [-7.13, -1.288, 17.657], [-10.014, 2.544, 17.738], [-11.662, -1.696, 17.688], [-9.204, -2.835, 17.725], [-12.051, 0.965, 17.708], [-11.258, -4.372, 17.682], [-8.783, -5.509, 17.769], [-13.337, -5.887, 17.686], [-10.797, -7.09, 17.718], [-13.744, -3.256, 17.676], [-12.898, -8.606, 17.729], [-10.428, -9.718, 17.29], [-10.528, 1.012, 19.998], [-8.047, -0.136, 19.998], [-5.566, -1.283, 19.998], [-12.595, -0.518, 19.998], [-10.114, -1.666, 19.998], [-7.634, -2.813, 19.998], [-12.181, -3.196, 19.998], [-9.701, -4.343, 19.998], [-14.248, -4.726, 19.998], [-11.768, -5.873, 19.998], [-9.287, -7.021, 19.998], [-13.835, -7.404, 19.998], [-11.354, -8.551, 19.998], [-8.598, -1.538, 22.245], [-11.492, 2.287, 22.245], [-9.012, 1.139, 22.245], [-10.665, -3.068, 22.245], [-8.185, -4.216, 22.245], [-11.079, -0.391, 22.245], [-10.252, -5.746, 22.245], [-13.146, -1.921, 22.245], [-12.319, -7.276, 22.245], [-9.838, -8.424, 22.245], [-12.732, -4.598, 22.245], [-11.906, -9.954, 22.245], [-14.8, -6.128, 22.245]]}, "run_times": ["search of a film's placings with PET-MAD (124 atoms): 159 s on 16 vCPUs (AMD EPYC).", "r²SCAN+rVV10 relaxation of a slab, 5 runs (52 to 124 atoms): 72 to 483 s each on 16 vCPUs (AMD EPYC, Intel Xeon).", "r²SCAN+rVV10 levels of a slab (124 atoms): 102 s on 16 vCPUs (AMD EPYC)."]}